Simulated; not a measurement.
{"formula": "V3Cr2Fe", "space_group": "P4/mmm", "property": "magnetic ordering temperature, exchange couplings and magnons", "method": {"name": "r²SCAN linear response, with a classical Monte Carlo", "program": "The DFT code and UppASD 6.0.2"}, "notes": ["The spins are turned slightly, with all the electrons free to relax, and the energy is mapped on E = −Σ J e·e over pairs of unit vectors, so a positive J favours parallel spins.", "The Curie–Weiss temperature is much rougher than an ordering temperature, and can have the wrong sign where couplings compete.", "A coupling's neighbours are the number of such pairs that an atom of its first site has, on average.", "An element's sites are numbered as they come in the structure.", "The remaining notes are on the crystal's structure and ground state.", "r²SCAN can give a metal moments that are too large, or that the real one lacks, and can choose the wrong order."], "caution": "Some of these results are doubtful; see the notes after them.", "structure": {"cell": {"a": 2.948, "c": 8.744}, "sites": [["V", "1a", 0, 0, 0], ["V", "2g", 0, 0, 0.3338], ["Cr", "2h", 0.5, 0.5, 0.1693], ["Fe", "1d", 0.5, 0.5, 0.5]], "relaxed_in": "r²SCAN", "starting_structure": "a calculated one from the Alexandria database"}, "values": {"curie_temperature_K": 1640, "mean_field_temperature_K": 2310, "curie_weiss_temperature_K": -5150, "model_keeps_the_order": true, "magnon_bandwidth_meV": 831, "spin_wave_stiffness_meV_Å2": 5780, "exchange_stiffness_pJ_per_m": 33, "mean_spins_with_what_they_induce_μB": {"V1": 1.35, "V2": 1.5, "Cr": 1.76, "Fe": 1.93}, "chief_couplings": [{"pair": "V2–Cr", "distance_Å": 2.53, "neighbours": 4, "spins": "opposed", "J_meV": -113.8}, {"pair": "V2–Fe", "distance_Å": 2.54, "neighbours": 4, "spins": "opposed", "J_meV": -84.3}, {"pair": "V2–Fe", "distance_Å": 4.88, "neighbours": 8, "spins": "opposed", "J_meV": -11.7}, {"pair": "V1–Cr", "distance_Å": 2.56, "neighbours": 8, "spins": "opposed", "J_meV": -94.6}, {"pair": "Cr–Fe", "distance_Å": 2.89, "neighbours": 1, "spins": "parallel", "J_meV": -15.0}, {"pair": "Cr–Fe", "distance_Å": 4.13, "neighbours": 4, "spins": "parallel", "J_meV": -17.0}, {"pair": "V2–V2", "distance_Å": 2.91, "neighbours": 1, "spins": "parallel", "J_meV": -9.1}, {"pair": "V2–V2", "distance_Å": 2.95, "neighbours": 4, "spins": "parallel", "J_meV": -45.3}, {"pair": "V1–V2", "distance_Å": 2.92, "neighbours": 2, "spins": "parallel", "J_meV": -39.2}, {"pair": "V1–V1", "distance_Å": 2.95, "neighbours": 4, "spins": "parallel", "J_meV": -39.9}]}, "ground_state": {"method": "r²SCAN", "program": "dft", "energy_above_hull_meV_per_atom": 0, "magnetic_order": "ferrimagnetic"}, "notes_on_the_results": {"notes": ["In this calculation it is a metal.", "All of one atom's couplings add up to: V1 +511, V2 +572, Cr +652, Fe +617 meV. In such a sum each counts as positive where it favours this order. The model fades them out between 12 and 24 Å, and each sum is of the faded ones, though the chief couplings are given whole. Couplings that aren't listed change these sums markedly. In the model, parallel spins lie 980 meV per spin above this order, with the structure held.", "In the model this order is stable against every small turn, so no spiral, canting or other order lies lower.", "Couplings that oppose this order cancel 41% of those that favour it. The Monte Carlo's figure is sensitive to errors in that share. In a ferrimagnet the Curie–Weiss temperature describes only the susceptibility far above the transition, and says little about the transition itself.", "The magnons are from linear spin-wave theory without anisotropy. The higher magnons would be broadened by the electrons' spin flips.", "The response is on a k-mesh of 1,152 points, with a smearing of 0.1 eV.", "A metal's distant couplings converge slowly. In our test on 142 metals of up to 16 atoms, by the force theorem, a k-mesh 1.5 times as fine, with the couplings faded out by 36 Å, changed the mean-field temperature by a median 1%. It changed those stiffnesses and magnon speeds that we would give as values by a median 3%, and one in ten by over 14%, and it reversed the order's stability against small turns in 9 of the metals."]}, "run_times": {"this_property": ["r²SCAN single point (6 atoms, 243 k-points, spin-polarised, light settings): 7 s on 4 vCPUs (AMD EPYC).", "r²SCAN single point with exchange couplings (6 atoms, 1,152 k-points, spin-polarised): 8.5 min on 4 vCPUs (Intel Xeon).", "UppASD, classical Heisenberg Monte Carlo temperature scan with the model's ground state and spin waves (6 spins and 13,812 couplings per cell, supercells of some thousands of spins): 20 min on 4 vCPUs (AMD EPYC).", "Together these used 1.9 vCPU-hours."]}}